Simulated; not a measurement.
{"series": "Capture at the levels of v_Al–H_i in α-Al₂O₃", "what_changes": "the charge", "about": "These values are gathered from the members' own records, and the series may have further members that aren't given here. A pair of members is compared in the methods that have both. The methods disagree on it if two put it in opposite orders, each by more than any stated margin, and it's otherwise too close to tell if one is within that margin. Signs are counted likewise. A percentage is null where the mean size is within the margin. Agreement between methods doesn't show that they're right.", "quantities": [{"quantity": "the level above the valence band, in eV", "methods_and_checks": ["DFT, in supercells of 120 to 224 sites, with the screened hybrid HSE06, r²SCAN with 1/ε∞ of exact exchange (DD-r²SCAN), the middle-range hybrid HISS and plain r²SCAN. Each has its own band edges and its own curves, along the line between the two charges' minima. A small v is a vacancy. HSE06's levels passed their lab check, missing 55 measured ones, mostly in Si, Ge and GaN, by 0.13 eV on average (10% of the gap), while HISS's and r²SCAN's failed it. HSE06's differences within a host missed by 0.14 eV, nearly their own mean size, its only three in oxides were about 0.4 eV too shallow, and no gate oxide or silicon nitride was checked."], "members": [{"member": "(+2/+1)", "note": "Its own record has further notes.", "HSE06": 0.72, "DD-r²SCAN": 1.76, "HISS": 1.21, "r²SCAN": 0.09}, {"member": "(+1/0)", "note": "Its own record has further notes. It's outside the gap in r²SCAN.", "HSE06": 1.11, "DD-r²SCAN": 1.8, "HISS": 1.62, "r²SCAN": -0.08}, {"member": "(0/-1)", "note": "Its own record has further notes.", "HSE06": 1.38, "DD-r²SCAN": 2.47, "HISS": 1.92, "r²SCAN": 0.74}, {"member": "(-1/-2)", "HSE06": 1.76, "DD-r²SCAN": 2.84, "HISS": 2.3, "r²SCAN": 1.15}], "agreement": {"margin": 0.03, "all methods": {"on_each_member's_sign": {"agree": 3}, "on_each_pair's_order": {"agree": 5}}, "DD-r²SCAN against HSE06": {"on_each_member's_sign": {"agree": 4, "disagree": 0}, "on_each_pair's_order": {"agree": 6, "disagree": 0}, "mean_difference": 0.975, "mean_absolute_difference_as_percent_of_the_mean_size": 78.5, "mean_absolute_difference_in_changes_between_members_as_percent_of_their_mean_size": 36.6}, "HISS against HSE06": {"on_each_member's_sign": {"agree": 4, "disagree": 0}, "on_each_pair's_order": {"agree": 6, "disagree": 0}, "mean_difference": 0.52, "mean_absolute_difference_as_percent_of_the_mean_size": 41.9, "mean_absolute_difference_in_changes_between_members_as_percent_of_their_mean_size": 5.3}, "r²SCAN against HSE06": {"on_each_member's_sign": {"agree": 3}, "on_each_pair's_order": {"agree": 5}, "mean_difference": -0.768, "mean_absolute_difference_as_percent_of_the_mean_size": 61.8, "mean_absolute_difference_in_changes_between_members_as_percent_of_their_mean_size": 51.6}}}, {"quantity": "the mean of the two charges' relaxation energies, in eV", "methods_and_checks": ["DFT, in supercells of 120 to 224 sites, with the screened hybrid HSE06, r²SCAN with 1/ε∞ of exact exchange (DD-r²SCAN), the middle-range hybrid HISS and plain r²SCAN. Each has its own band edges and its own curves, along the line between the two charges' minima. A small v is a vacancy. These missed their lab check: 20 in HSE06, mostly in GaN, were too large by 0.17 eV on average (53% of their mean), as an offset and not a factor, though changes within a host were good to 28%."], "members": [{"member": "(+2/+1)", "note": "Its own record has further notes. r²SCAN's rests on an extended curve.", "HSE06": 1.26, "DD-r²SCAN": 1.62, "HISS": 1.61, "r²SCAN": 0.83}, {"member": "(+1/0)", "note": "Its own record has further notes. r²SCAN's rests on an extended curve.", "HSE06": 3.12, "DD-r²SCAN": 3.49, "HISS": 3.71}, {"member": "(0/-1)", "note": "Its own record has further notes.", "HSE06": 1.17, "DD-r²SCAN": 1.62, "HISS": 1.62, "r²SCAN": 0.69}, {"member": "(-1/-2)", "HSE06": 1.31, "DD-r²SCAN": 1.63, "HISS": 1.63, "r²SCAN": 0.71}]}, {"quantity": "the classical barrier to capturing a hole, in eV, where the level is in the gap and the curves give one under 2.5", "methods_and_checks": ["DFT, in supercells of 120 to 224 sites, with the screened hybrid HSE06, r²SCAN with 1/ε∞ of exact exchange (DD-r²SCAN), the middle-range hybrid HISS and plain r²SCAN. Each has its own band edges and its own curves, along the line between the two charges' minima. A small v is a vacancy. These missed their lab check: half of 16 in HSE06 were 0.12 to 2.3 eV where the measured activation energy is under 0.09, so a high one doesn't show that the real capture is slow."], "members": [{"member": "(+2/+1)", "note": "Its own record has further notes. DD-r²SCAN's and r²SCAN's rest on an extended curve.", "HSE06": 0.06, "DD-r²SCAN": 0.01, "HISS": 0.02}, {"member": "(+1/0)", "note": "Its own record has further notes. HISS's rests on an extended curve.", "HSE06": 0.01}, {"member": "(0/-1)", "note": "Its own record has further notes. HSE06's, DD-r²SCAN's, HISS's and r²SCAN's rest on an extended curve.", "HSE06": 0.01, "HISS": 0.03, "r²SCAN": 0.0}, {"member": "(-1/-2)", "note": "HSE06's is 0.1 to 0.2, by where the extension begins. r²SCAN's rests on an extended curve."}]}]}